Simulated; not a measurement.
{"formula": "NaMg2NpO6", "space_group": "R3", "property": "Bader charges", "method": {"name": "r²SCAN, with Bader's analysis of the density", "program": "our DFT code", "known_error": "In our tests on over 100 crystals, our DFT code's and VASP's mean charges of an element differed by 0.01 e in the median, and by about 0.3 e at most, in perchlorates, where our DFT code's match a calculation with all the electrons."}, "notes": ["Sites are numbered by element in the order of the structure's list, and are given only where an element's atoms differ by 0.05 e or more.", "A Bader charge is not an oxidation state: in a salt it's usually smaller, and in an alloy it also counts how the atoms share the space.", "Our own script averages the atoms' charges, and gives any maximum of the density on a bond between two like atoms of a non-metal or metalloid to those atoms.", "The values leave out spin–orbit coupling.", "The remaining notes are on the crystal's structure and ground state.", "Where empty 5f levels set the gap, that in r²SCAN can be far narrower than a hybrid functional's, and we haven't tested it against measurement.", "With spin–orbit coupling a gap in r²SCAN is usually too narrow, so it needn't be nearer the real one than the gap without."], "structure": {"cell": {"a": 5.374, "c": 14.543}, "sites": [["Na", "3a", 0, 0, 0], ["Mg", "3a", 0, 0, 0.2063], ["Mg", "3a", 0, 0, 0.7231], ["Np", "3a", 0, 0, 0.519], ["O", "9b", 0.0048, 0.3428, 0.7854], ["O", "9b", 0.0718, 0.7087, 0.2738]], "relaxed_in": "r²SCAN", "starting_structure": "a calculated one from the Alexandria database"}, "values": {"mean_charges_e": {"Na": 0.88, "Mg": 1.76, "Np": 2.88, "O": -1.22}, "charges_of_unlike_sites_e": {"O1": -1.25, "O2": -1.18}, "mean_basin_volumes_Å3": {"Na": 7.8, "Mg": 4.8, "Np": 13.4, "O": 15.1}}, "ground_state": {"method": "r²SCAN", "program": "our DFT code", "energy_above_hull_meV_per_atom": 93, "magnetic_order": "none"}, "run_times": {"this_property": ["Our DFT code, r²SCAN single point with Bader charges (10 atoms, 7×7×7 k-mesh): 34 s on 4 vCPUs (Intel Xeon)."]}}